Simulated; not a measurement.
{"formula": "TiO", "space_group": "P-62m", "property": "plasma frequency and Fermi velocity", "method": {"name": "r²SCAN+U (U = 1.4 eV on Ti)", "program": "The DFT code and BoltzTraP2 26.3.1", "known_error": "In our tests on 28 metals, its plasma frequencies missed the measured ones by 13% in the median and were mostly too high, most of all in the magnets Fe and FeSn, at 1.7 and 2.6 times the measured."}, "notes": ["BoltzTraP2 interpolated the bands from 840 irreducible k-points. The sums over the Fermi surface are at 300 K, without spin–orbit coupling. The plasma frequency is Drude's, unscreened. All electrons are taken to have one mean free path λ, which isn't calculated. Correlations that make electrons heavier are left out.", "These figures depend on the U, and this method can leave a real Mott insulator metallic.", "These are the figures of the magnetic order that is given, and can change much with that order.", "The remaining notes are on the crystal's structure and ground state.", "r²SCAN+U can choose the wrong magnetic order, or give one to a crystal that really has none.", "A U can give moments to a compound with one d electron that really has none, as it does the metal SrVO₃, and VO₂, whose ions really pair."], "caution": "Some of these results are doubtful; see the notes after them.", "structure": {"cell": {"a": 5.009, "c": 2.893}, "sites": [["Ti", "1a", 0, 0, 0], ["Ti", "2d", "1/3", "2/3", 0.5], ["O", "3f", 0.3917, 0, 0]], "relaxed_in": "r²SCAN+U (U = 1.4 eV on Ti)", "starting_structure": "a calculated one from the Materials Project"}, "values": {"plasma_frequency_eV": 1.35, "rms_fermi_velocity_1e5_m_per_s": 2.66, "resistivity_times_mean_free_path_1e-16_ohm_m2": 79.5, "lowest_plasma_frequency_eV": 1.28, "highest_plasma_frequency_eV": 1.39, "resistivity_times_mean_free_path_along_best_axis_1e-16_ohm_m2": 79.5, "resistivity_times_mean_free_path_along_worst_axis_1e-16_ohm_m2": 79.5}, "ground_state": {"method": "r²SCAN+U", "program": "dft", "energy_above_hull_meV_per_atom": 13, "magnetic_order": "antiferromagnetic"}, "notes_on_the_results": {"notes": ["The plasma frequency is 1.39 eV in the ab plane and 1.28 along c, with a root mean square of 1.35.", "The resistivity times λ is 79.5 × 10⁻¹⁶ Ω m² in the ab plane and 79.5 along c, with a harmonic mean of 79.5.", "In this method it has few carriers, whose number rests on a slight overlap of the bands, so these figures are only rough.", "The remaining notes are on the crystal's structure and ground state.", "The lowest calculated mixture of competing phases rests on the fitted energy of Ti, with which that metal's compounds are usually off by 0.1 eV for each of its atoms, and seldom by over 0.3. Alloys and other metal-rich compounds of Ti are left out in r²SCAN+U, and one of them might lower the mixture.", "The crystal comes out as a metal with its U, which suits insulators: a U favours moments, and an order of charges or orbitals that would open a gap can be missed."]}, "run_times": {"this_property": ["r²SCAN+U single point with band energies, 7 runs (12 atoms, 900 k-points, spin-polarised): from 26 s (bands at 60 k-points) to 2.4 min (bands at 840 k-points) on 16 vCPUs, summing to 8.1 min.", "BoltzTraP2, band interpolation and Boltzmann transport, 4 runs (12 atoms, 8 bands): from 4 s (60 irreducible k-points) to 10 s (840 irreducible k-points) on 4 vCPUs (AMD EPYC), summing to 23 s.", "Together these used 2.2 vCPU-hours."]}}